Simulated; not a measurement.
{"formula": "CsAlCl4", "space_group": "Pnma", "property": "Seebeck coefficient against doping and temperature", "of": {"carriers": "electrons"}, "method": {"name": "Boltzmann equation at a constant relaxation time, on HSE06's bands with spin–orbit coupling, as our own script fitted them to its levels and r²SCAN's", "program": "The DFT code and BoltzTraP2 26.3.1", "known_error": "In our only tests with gaps over 1 eV in r²SCAN, on three oxides and TiCoSb, whose gaps reach 2.2 eV, it fell short of all 14 measured coefficients, typically by a third. Our checks add no k-points between the lines that a note describes, so a value can occasionally be off by several times what they show, above all where many bands cross near an edge, as in a supercell."}, "notes": ["Each mass is that of one parabolic band with as many electrons and the same conductivity or Seebeck coefficient.", "The values without an axis are for grains of all orientations side by side.", "While one sign of carrier conducts, the coefficient depends on how the relaxation time changes with energy, and not on its length. The second set of values has scattering in proportion to the density of states, which in doped crystals missed measurements by more, nearly always falling short, and sometimes had the wrong sign.", "The highest power factor is sought among the dopings of 10¹⁷ to 10²¹ per cm³ that give the coefficient the carriers' own sign, and leave the Fermi level within 0.5 eV of the gap.", "Doping only moves the Fermi level in the static crystal's bands, which is crude at 10²¹ per cm³. Phonon drag and polarons are left out, and whether the crystal can be so doped or so heated isn't calculated.", "The remaining notes are on the crystal's structure and ground state.", "The gap of a halide in r²SCAN+rVV10 is typically 25 to 35% too narrow, by our tests."], "caution": "Some of these results are doubtful; see the notes after them.", "values": {"net_doping_per_cm3": [1e+18, 1e+19, 1e+20, 1e+21], "seebeck_coefficient_microvolt_per_K": {"300 K": [-382, -193, -59, null], "600 K": [-472, -277, -109, null], "900 K": [-526, -329, -149, null]}, "seebeck_coefficient_with_scattering_by_density_of_states_microvolt_per_K": {"300 K": [-337, -153, -36, null], "600 K": [-424, -231, -73, null], "900 K": [-475, -279, -104, null]}, "seebeck_coefficient_by_axis_microvolt_per_K": {"a": {"300 K": [-382, -193, -58, null], "600 K": [-472, -277, -109, null], "900 K": [-525, -329, -148, null]}, "b": {"300 K": [-382, -193, -59, null], "600 K": [-472, -277, -109, null], "900 K": [-526, -330, -150, null]}, "c": {"300 K": [-382, -193, -59, null], "600 K": [-472, -277, -108, null], "900 K": [-525, -329, -149, null]}}, "conductivity_over_relaxation_time_1e18_per_ohm_m_s": {"300 K": [0.066, 0.65, 6.2, null], "600 K": [0.064, 0.64, 6.1, null], "900 K": [0.062, 0.61, 5.9, null]}, "conductivity_over_relaxation_time_by_axis_1e18_per_ohm_m_s": {"a": {"300 K": [0.067, 0.66, 6.3, null], "600 K": [0.065, 0.64, 6.1, null], "900 K": [0.062, 0.62, 6.0, null]}, "b": {"300 K": [0.066, 0.65, 6.2, null], "600 K": [0.064, 0.63, 6.1, null], "900 K": [0.062, 0.62, 5.9, null]}, "c": {"300 K": [0.065, 0.65, 6.2, null], "600 K": [0.063, 0.63, 6.0, null], "900 K": [0.061, 0.61, 5.8, null]}}, "fermi_level_above_the_conduction_band_bottom_eV": {"300 K": [-0.05, 0.02, 0.18, null], "600 K": [-0.15, -0.03, 0.17, null], "900 K": [-0.28, -0.1, 0.14, null]}, "conductivity_mass_in_electron_masses": {"300 K": [0.43, 0.43, 0.45, null], "600 K": [0.44, 0.44, 0.46, null], "900 K": [0.46, 0.46, 0.48, null]}, "seebeck_mass_in_electron_masses": {"300 K": [0.42, 0.42, 0.43, null], "600 K": [0.42, 0.42, 0.43, null], "900 K": [0.43, 0.43, 0.43, null]}, "highest_power_factor_over_relaxation_time_1e10_W_per_m_K2_s": {"300 K": 2.7, "600 K": 7.4, "900 K": 13}, "doping_at_that_power_factor_per_cm3": {"300 K": 2e+19, "600 K": 6e+19, "900 K": 1e+20}, "seebeck_coefficient_at_that_power_factor_microvolt_per_K": {"300 K": -131, "600 K": -137, "900 K": -136}, "gap_of_these_bands_eV": 6.97}, "structure": {"cell": {"a": 11.567, "b": 6.985, "c": 9.224}, "sites": [["Cs", "4c", 0.1799, 0.25, 0.1698], ["Al", "4c", 0.0736, 0.25, 0.6935], ["Cl", "4c", 0.2226, 0.25, 0.5555], ["Cl", "4c", 0.4148, 0.25, 0.9251], ["Cl", "8d", 0.0832, 0.0032, 0.8316]], "relaxed_in": "r²SCAN+rVV10", "starting_structure": "a measured one from the Crystallography Open Database"}, "ground_state": {"method": "r²SCAN+rVV10", "program": "dft", "energy_above_hull_meV_per_atom": 0, "magnetic_order": "none"}, "notes_on_the_results": {"notes": ["The bands are r²SCAN's, corrected by a fit to HSE06's own levels at 35 k-points. Near the edges the fit misses a point that is left out of it by about 1 meV, on average.", "The bands have a gap of 6.97 eV, against a gap of 6.32 eV in r²SCAN with spin–orbit coupling.", "Within 0.3 eV of their bottom, the conduction bands have minima at Γ (one valley).", "The sums count the calculated bands' states within 1.2 eV of the band edges, with BoltzTraP2's limit on the Fermi function's argument (fd._FD_XMAX) set to 60. For the second set, our script finds the mean squared velocity at each energy in bins of 0.005 meV, on up to eight randomly shifted k-meshes.", "BoltzTraP2 interpolated the bands from 306 k-points that symmetry leaves distinct, and misses further points near the edges by about 1 meV. The crystal's lattice planes lie up to 11.6 Å apart, so each k-point near a band edge was put on a line of 16 across the zone, at right angles to those planes. As a check, the sums were repeated with lines of half as many, and with a Fourier series that is smoother from one line to the next, each time with other random shifts. That changes the given tables of Seebeck coefficients and conductivities by 1% or less, with a coefficient's size taken as at least 86 μV/K and at most 500.", "A null Seebeck coefficient at one doping is where the Fermi level would lie over 0.5 eV beyond the gap, which wasn't calculated."]}, "run_times": {"this_property": ["r²SCAN single point (24 atoms, 18 k-points): 14 s on 4 vCPUs (AMD EPYC).", "r²SCAN single point (24 atoms, 48 k-points): 9 s on 16 vCPUs (AMD EPYC).", "r²SCAN single point with band energies (24 atoms, 18 k-points, bands at 44 k-points): 17 s on 16 vCPUs (AMD EPYC).", "r²SCAN single point with band energies (24 atoms, 18 k-points, bands at 4 k-points): 12 s on 4 vCPUs (AMD EPYC).", "r²SCAN+SOC single point with band energies, 4 runs (24 atoms, 18 k-points): from 18 s (bands at 5 k-points) to 39 s (bands at 54 k-points) on 16 vCPUs, summing to 1.9 min.", "Gaussian-process model of a hybrid's correction to the bands, 3 runs: 1 s each on 4 vCPUs (AMD EPYC), summing to 3 s.", "HSE06+SOC single point with band energies, 3 runs (24 atoms, 8 k-points, light settings): from 94 s to 2.7 min (both of those: bands at 9 k-points) on 32 vCPUs (Intel Xeon), summing to 6.6 min.", "r²SCAN+SOC single point with band energies, 3 runs (24 atoms, 18 k-points): from 81 s to 5.1 min (both of those: bands at 80 k-points) on 16 vCPUs (Intel Xeon), summing to 8.1 min.", "BoltzTraP2, band interpolation and Boltzmann transport, 3 runs (24 atoms, 33 bands): from 22 s (164 irreducible k-points) to 25 s (306 irreducible k-points) on 4 vCPUs (Intel Xeon), summing to 70 s.", "BoltzTraP2, band interpolation and search for valleys (24 atoms, 33 bands, 71 irreducible k-points): 2 s on 4 vCPUs (Intel Xeon).", "Together these used 6.4 vCPU-hours."]}}